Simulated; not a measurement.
{"formula": "Zr2Pd9Te", "space_group": "P4/mmm", "property": "orbital make-up of the electronic states", "method": {"name": "r²SCAN, with Löwdin's projections of the states", "program": "our DFT code", "known_error": "In our tests on 61 crystals, our DFT code and VASP agreed within 0.05 eV on a centre and 1 point on a share nine times in ten, but another choice of orbitals often changes a share by 10 to 60% of itself, and typically moves a centre by 0.1 eV, or by 0.3 for an early metal's d and 0.7 for a metal's p."}, "notes": ["Our DFT code projects the states on free atoms' orbitals, made orthogonal by Löwdin's method, and our own script averages over energy, so counts and shares are approximate.", "A shell's centre is the mean energy of the middle 80% of its filled states, over all its element's atoms, and its marks are the means around their 10% and 90% points. Its count includes its share of the bonds, so a formally empty shell has one too.", "Energies are from the Fermi level, and states are counted down to −12 eV, or −17 for Zr 4d, Te 5s and Te 5p. A shell may have gaps between its marks, so its centre is a mean and needn't be a level. Weight in a distant band can pull a mark far out, and the centre too.", "Densities of states are of both spins, and are converged to about 5%, except beside narrow peaks and in dips. Those at the Fermi level are averaged over about 0.1 eV, so beside a steep edge they take in its tail.", "The rest of the states lies in shells that aren't named, such as most elements' outer s, or in no orbital, as between the atoms. Most metals' empty p shells aren't projected on, so their neighbours' counts and shares take in part of that weight.", "These states are calculated without spin–orbit coupling, which would split Te 5p."], "values": {"filled_shells": {"Zr 4d": {"electrons_per_atom": 2.7, "centre_eV": -3.25, "lower_mark_eV": -5.2, "upper_mark_eV": -0.8}, "Pd 4d": {"electrons_per_atom": 9.3, "centre_eV": -3.04, "lower_mark_eV": -4.9, "upper_mark_eV": -1.2}, "Te 5s": {"electrons_per_atom": 1.8, "centre_eV": -12.15, "lower_mark_eV": -13.1, "upper_mark_eV": -4.4}, "Te 5p": {"electrons_per_atom": 4.1, "centre_eV": -4.5, "lower_mark_eV": -6.5, "upper_mark_eV": -0.4}}, "states_at_the_fermi_level_per_eV_per_atom": 0.47, "mean_states_per_eV_per_atom_in_ranges_from_the_fermi_level": {"−1.5 to 0 eV": 0.78, "−0.3 to 0 eV": 0.4, "0 to 0.3 eV": 0.28, "0 to 1.5 eV": 0.38}, "shares_at_the_fermi_level_percent": {"Pd 4d": 47, "Te 5p": 24, "Zr 4d": 14, "the rest": 14}, "states_at_the_fermi_level_per_eV_per_atom_of_its_element": {"Zr 4d": 0.41, "Pd 4d": 0.3, "Te 5s": 0.024, "Te 5p": 1.37}}, "structure": {"cell": {"a": 4.008, "c": 12.198}, "sites": [["Zr", "2g", 0, 0, 0.3346], ["Pd", "1c", 0.5, 0.5, 0], ["Pd", "2e", 0, 0.5, 0.5], ["Pd", "2h", 0.5, 0.5, 0.3384], ["Pd", "4i", 0, 0.5, 0.1779], ["Te", "1a", 0, 0, 0]], "relaxed_in": "r²SCAN", "starting_structure": "a calculated one from the Alexandria database"}, "ground_state": {"method": "r²SCAN", "program": "our DFT code", "energy_above_hull_meV_per_atom": 29, "magnetic_order": "none"}, "notes_on_the_results": {"notes": ["Within 1.5 eV of the Fermi level the density of states, per eV and atom and averaged over about 0.1 eV, is highest (1.47) at +1.45 eV. Within 1.5 eV of the Fermi level it is lowest (0.19) at +0.25 eV."]}, "run_times": {"this_property": ["Our DFT code, r²SCAN single point with density of states (12 atoms, 243 k-points, 1,536-point k-mesh for the density of states): 41 s on 16 vCPUs (Intel Xeon)."]}}